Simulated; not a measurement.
{"series": "v_S in monolayer WS₂", "what_changes": "the biaxial strain", "about": "These values are gathered from the members' own records, and the series may have further members that aren't given here. A pair of members is compared in the methods that have both. The methods disagree on it if two put it in opposite orders, each by more than any stated margin, and it's otherwise too close to tell if one is within that margin. Signs are counted likewise. A percentage is null where the mean size is within the margin. Agreement between methods doesn't show that they're right.", "quantities": [{"quantity": "the neutral defect's formation energy, with every element from its own phase, in eV", "methods_and_checks": ["Plane-wave DFT, of single defects or pairs in free-standing monolayers, in cells of 72 to 252 sites at Γ, with no spin–orbit coupling. Each charge's lowest shape and spin was searched for, and charged cells are corrected to a lone defect. HSE06, r²SCAN+rVV10 and rev-vdW-DF2 are relaxed on their own lattices. The screened hybrid, whose exact exchange follows the sheet's screening, is a single point on HSE06's structure. X_Y is X on a site of Y, v a vacancy, ad an adatom and i an interstitial. The levels missed their lab check, by about 15% of the gap against 12 that were measured on substrates, and ordered those no better than chance. HSE06's type of doping was right in 24 of 26 cases. No formation energy was checked against a measurement."], "members": [{"member": "-2%", "HSE06": 2.65, "r²SCAN+rVV10": 2.69, "rev-vdW-DF2": 2.57}, {"member": "0%", "HSE06": 3.06, "r²SCAN+rVV10": 3.1, "rev-vdW-DF2": 2.95}, {"member": "+2%", "HSE06": 3.41, "r²SCAN+rVV10": 3.44, "rev-vdW-DF2": 3.27}, {"member": "+4%", "HSE06": 3.7, "r²SCAN+rVV10": 3.73, "rev-vdW-DF2": 3.53}], "agreement": {"margin": 0.1, "all methods": {"on_each_member's_sign": {"agree": 4, "disagree": 0}, "on_each_pair's_order": {"agree": 6, "disagree": 0}}, "r²SCAN+rVV10 against HSE06": {"on_each_member's_sign": {"agree": 4, "disagree": 0}, "on_each_pair's_order": {"agree": 6, "disagree": 0}, "mean_difference": 0.035, "mean_absolute_difference_as_percent_of_the_mean_size": 1.1, "mean_absolute_difference_in_changes_between_members_as_percent_of_their_mean_size": 1.1}, "rev-vdW-DF2 against HSE06": {"on_each_member's_sign": {"agree": 4, "disagree": 0}, "on_each_pair's_order": {"agree": 6, "disagree": 0}, "mean_difference": -0.125, "mean_absolute_difference_as_percent_of_the_mean_size": 3.9, "mean_absolute_difference_in_changes_between_members_as_percent_of_their_mean_size": 8.6}}}, {"quantity": "the (0/-1) level, in eV above the middle of each method's own gap", "methods_and_checks": ["Plane-wave DFT, of single defects or pairs in free-standing monolayers, in cells of 72 to 252 sites at Γ, with no spin–orbit coupling. Each charge's lowest shape and spin was searched for, and charged cells are corrected to a lone defect. HSE06, r²SCAN+rVV10 and rev-vdW-DF2 are relaxed on their own lattices. The screened hybrid, whose exact exchange follows the sheet's screening, is a single point on HSE06's structure. X_Y is X on a site of Y, v a vacancy, ad an adatom and i an interstitial. The levels missed their lab check, by about 15% of the gap against 12 that were measured on substrates, and ordered those no better than chance. HSE06's type of doping was right in 24 of 26 cases. No formation energy was checked against a measurement."], "members": [{"member": "-2%", "note": "HSE06's gap is 2.55 eV.", "HSE06": 0.8, "screened hybrid": 0.8, "r²SCAN+rVV10": 0.81, "rev-vdW-DF2": 0.85}, {"member": "0%", "note": "HSE06's gap is 2.36 eV.", "HSE06": 0.83, "screened hybrid": 0.83, "r²SCAN+rVV10": 0.83, "rev-vdW-DF2": 0.83}, {"member": "+2%", "note": "HSE06's gap is 1.87 eV.", "HSE06": 0.81, "screened hybrid": 0.81, "r²SCAN+rVV10": 0.78, "rev-vdW-DF2": 0.84}, {"member": "+4%", "note": "HSE06's gap is 1.38 eV.", "HSE06": 0.72, "screened hybrid": 0.72, "r²SCAN+rVV10": 0.7, "rev-vdW-DF2": 0.77}], "agreement": {"margin": 0.1, "all methods": {"on_each_member's_sign": {"agree": 4, "disagree": 0}, "on_each_pair's_order": {"agree": 0, "disagree": 0, "too_close_to_tell": 6}}, "screened hybrid against HSE06": {"on_each_member's_sign": {"agree": 4, "disagree": 0}, "on_each_pair's_order": {"agree": 1, "disagree": 0, "too_close_to_tell": 5}, "mean_difference": 0.0, "mean_absolute_difference_as_percent_of_the_mean_size": 0.0, "mean_absolute_difference_in_changes_between_members_as_percent_of_their_mean_size": null}, "r²SCAN+rVV10 against HSE06": {"on_each_member's_sign": {"agree": 4, "disagree": 0}, "on_each_pair's_order": {"agree": 1, "disagree": 0, "too_close_to_tell": 5}, "mean_difference": -0.01, "mean_absolute_difference_as_percent_of_the_mean_size": 1.9, "mean_absolute_difference_in_changes_between_members_as_percent_of_their_mean_size": null}, "rev-vdW-DF2 against HSE06": {"on_each_member's_sign": {"agree": 4, "disagree": 0}, "on_each_pair's_order": {"agree": 0, "disagree": 0, "too_close_to_tell": 6}, "mean_difference": 0.0325, "mean_absolute_difference_as_percent_of_the_mean_size": 4.1, "mean_absolute_difference_in_changes_between_members_as_percent_of_their_mean_size": null}}}]}